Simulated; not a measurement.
{"formula": "C10H18P2Sn", "space_group": "C2/c", "property": "Bader charges", "method": {"name": "r²SCAN+rVV10, with Bader's analysis of the density", "program": "our DFT code", "known_error": "In our tests on over 100 crystals, our DFT code's and VASP's mean charges of an element differed by 0.01 e in the median, and by about 0.3 e at most, in perchlorates, where our DFT code's match a calculation with all the electrons."}, "notes": ["Sites are numbered by element in the order of the structure's list, and are given only where an element's atoms differ by 0.05 e or more.", "A Bader charge is not an oxidation state: in a salt it's usually smaller, and in an alloy it also counts how the atoms share the space.", "Our own script averages the atoms' charges, and gives any maximum of the density on a bond between two like atoms of a non-metal or metalloid to those atoms.", "The values leave out spin–orbit coupling.", "The remaining notes are on the crystal's structure and ground state.", "In a crystal of molecules, the gap in r²SCAN+rVV10 was typically 35 to 45% narrower than by G₀W₀ in our tests."], "values": {"mean_charges_e": {"Sn": 0.72, "C": -0.28, "P": 1.02, "H": 0.0}, "charges_of_unlike_sites_e": {"C1": -1.46, "C2": 0.13, "C3": -0.02, "C4": -0.03, "C5": -0.02}, "mean_basin_volumes_Å3": {"Sn": 32.8, "C": 9.5, "P": 23.0, "H": 7.0}}, "structure": {"cell": {"a": 19.471, "b": 5.977, "c": 10.475, "beta": 95.58}, "sites": [["Sn", "4e", 0, 0.0744, 0.25], ["C", "8f", 0.058, 0.2816, 0.7946], ["C", "8f", 0.1323, 0.298, 0.8504], ["C", "8f", 0.1415, 0.1857, 0.9822], ["C", "8f", 0.1521, 0.4538, 0.3665], ["C", "8f", 0.1799, 0.1884, 0.7606], ["P", "8f", 0.0211, 0.3008, 0.6305], ["H", "8f", 0.1079, 0.2633, 0.0475], ["H", "8f", 0.1183, 0.3702, 0.429], ["H", "8f", 0.1288, 0.0079, 0.9757], ["H", "8f", 0.1472, 0.3691, 0.2736], ["H", "8f", 0.1689, 0.0099, 0.7492], ["H", "8f", 0.1738, 0.2659, 0.6654], ["H", "8f", 0.1948, 0.2029, 0.0246], ["H", "8f", 0.2055, 0.4366, 0.4085], ["H", "8f", 0.2339, 0.2074, 0.7986]], "relaxed_in": "r²SCAN+rVV10", "starting_structure": "a measured one from the Crystallography Open Database"}, "ground_state": {"method": "r²SCAN+rVV10", "program": "our DFT code", "energy_above_hull_meV_per_atom": 134, "magnetic_order": "none"}, "notes_on_the_results": {"notes": ["The remaining notes are on the crystal's structure and ground state.", "Its volume ends 5% smaller than in the measured structure from which it began. The calculation leaves out thermal and zero-point expansion."]}, "run_times": {"this_property": ["Our DFT code, r²SCAN+rVV10 single point with Bader charges (62 atoms, 80 k-points): 31 s on 16 vCPUs (AMD EPYC)."]}}